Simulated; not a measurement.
{"molecule": "Si(NH2)4", "what": "The cross section and rate for the ionisation of tetraaminosilane by electrons, with its polarisability, in the gas", "formula": "H8N4Si", "ligands": {"NH2": "amido"}, "about": "Each species is calculated as one molecule in vacuum, in its lowest form found. Molecules are chosen to fill series, and some have never been made.", "series": ["The ions of M(NH2)4, in the gas", "The ions of Si(NH2)3X, in the gas", "The ions of SiX4, in the gas", "The ions of SiH₄₋ₙ(NH2)ₙ, in the gas", "The ions of SiMe₄₋ₙ(NH2)ₙ, in the gas", "The ions of SiF₄₋ₙ(NH2)ₙ, in the gas", "The ions of SiCl₄₋ₙ(NH2)ₙ, in the gas", "The ions of Si(NH2)ₙ, in the gas", "The ions of Si(NH2)₄₋ₙ(NMe2)ₙ, in the gas", "The ions of Si(NH2)₄₋ₙ(OMe)ₙ, in the gas"], "method": {"structure": "The lowest form found of the neutral, a singlet, from starts that the learned potential OrbMol-v2 proposed. It was relaxed in ωB97X-D3(BJ), in PySCF.", "cross_section": "The binary-encounter-Bethe (BEB) model of Kim and Rudd (Phys. Rev. A 50, 3954), a formula with no fitted constant, on the binding and kinetic energies of Hartree–Fock orbitals from PySCF 2.15.1. Those are in def2-TZVP. The level with the largest share (100%) of the orbital that ωB97X-D3(BJ)'s ion lacks is moved to ωB97M-V's vertical ionisation energy, as is any that lies above that, and the others keep Hartree–Fock's energies, which are often too deep. The rates depend strongly on those levels, so they're rougher than the peak. It's the total over all the ions that a collision gives, but leaves out excitation followed by autoionisation. Orbitals of like energies are listed together. Atoms beyond Ne have that basis uncontracted, and SBKJC core potentials, after Huo and Kim (Chem. Phys. Lett. 319, 576). Ionisation from those cores is left out.", "on_G₀W₀'s_levels": "The same sum, on ωB97X-D3(BJ)'s orbitals in that basis, with their binding energies from PySCF's G₀W₀ (density-fitted, by analytic continuation), and with no level moved. Each estimates a band of the photoelectron spectrum, without spin–orbit coupling, though beyond about 20 eV a real band often breaks up into satellites. Levels that DFT puts deeper than 40 eV only keep DFT's energies, and are marked so. A level's make-up is Löwdin's, in the free atoms' orbitals.", "dipole_and_polarisability": "ωB97M-V without its VV10 term, in PySCF, with all electrons in x2c-TZVPPall and diffuse functions. The polarisability is the electronic part alone, from the dipole in small static fields."}, "checks_against_measurements": ["On 13 measured peak cross sections of main-group molecules (etchants, CO2 and halides of Si, Ga, Ge and Sn), BEB on Hartree–Fock's levels is off by a mean of 1.54 Å² (20.6%), and it misses the limits that were set beforehand (20% in values, 50% in their differences, and 85% of those with the right sign). Its mean signed error is -9.8%, and its largest is 3.71 Å². Its differences between related molecules are 38% off, and 10 of the 11 that are clearly not zero have the right sign. On those 13, BEB on G₀W₀'s levels is off by 22.7%, and misses the limits too. On 7 more (alcohols, oxides of nitrogen and C2H2), which are too few to judge, the two are off by 12.5% and 20.6%, or 16.1% and 19.5% with a rough value for SiMe4.", "The rates, and the cross sections away from the peak, aren't checked.", "On 240 measured photoelectron bands up to 20 eV, of 50 small closed-shell molecules with no metal (matched in order), G₀W₀ is off by a mean of 0.24 eV (1.6%) and at most 1.0 eV, which passes the limit of 3% that was set beforehand. On 58 measured first bands of closed shells, many with heavy atoms, G₀W₀ is off by a mean of 0.15 eV (1.3%) and at most 0.5 eV, which passes the limit of 3% that was set beforehand. Radicals' aren't checked.", "On 16 measured polarisabilities (of hydrides, halides, three metallocenes and OsO4), ωB97M-V is off by a mean of 0.31 Å³ (3.6%), which passes the limit of 6% that was set beforehand, as do its trends. It had no case like this one, so this counts as unchecked."], "vertical_ionisation_energy_eV": {"ωB97M-V": 9.16, "PBE0-D3(BJ)": 8.71, "r²SCAN-D4": 8.37, "B2GP-PLYP-D3(BJ)": 9.03, "CCSD(T)": 9.32}, "Hartree–Fock_orbitals_[binding_eV,kinetic_eV,electrons]": [[10.3, 42.6, 4, "moved to the ionisation energy"], [11.2, 39.3, 2], [12.1, 38.5, 2], [14.4, 39.5, 2], [15.1, 39.9, 4], [16.6, 37.1, 2], [17.7, 33.5, 6], [19.1, 29.9, 2], [30.0, 49.9, 6], [31.3, 43.6, 2], [422.1, 601.8, 8]], "BEB_cross_section_Å²": {"10 eV": 0.226, "12 eV": 0.855, "15 eV": 2.12, "20 eV": 4.73, "30 eV": 8.82, "50 eV": 12.4, "70 eV": 13.3, "100 eV": 13.1, "200 eV": 10.5, "500 eV": 6.2, "1000 eV": 3.77}, "its_peak": {"eV": 77, "Å²": 13.3}, "BEB_rate_coefficient_for_Maxwellian_electrons_m³_per_s": {"kT = 2 eV": {"value": 4.3e-16, "with_the_methods'_highest_and_lowest_ionisation_energies": [3.9e-16, 6.7e-16]}, "kT = 3 eV": {"value": 3.1e-15, "with_the_methods'_highest_and_lowest_ionisation_energies": [2.9e-15, 4.1e-15]}, "kT = 5 eV": {"value": 1.8e-14, "with_the_methods'_highest_and_lowest_ionisation_energies": [1.8e-14, 2.2e-14]}, "kT = 10 eV": {"value": 9.1e-14, "with_the_methods'_highest_and_lowest_ionisation_energies": [9e-14, 1e-13]}}, "on_G₀W₀'s_levels": {"G₀W₀_levels_[binding_eV,kinetic_eV,electrons,make-up]": [[9.4, 43.7, 4, "98% N 2p"], [10.2, 39.9, 2, "97% N 2p"], [11.1, 39.4, 2, "82% N 2p"], [13.4, 40.0, 2, "74% N 2p"], [14.1, 41.0, 4, "72% N 2p"], [15.8, 38.1, 2, "65% N 2p, 34% H 1s"], [16.7, 34.0, 6, "66% N 2p, 28% H 1s"], [17.7, 29.9, 2, "68% N 2p"], [26.1, 50.8, 6, "62% N 2s, 26% H 1s"], [27.2, 43.5, 2, "58% N 2s, 25% H 1s"], [390.9, 601.4, 8, "100% N 1s", "DFT's"]], "BEB_cross_section_Å²": {"10 eV": 0.152, "12 eV": 0.957, "15 eV": 2.45, "20 eV": 5.46, "30 eV": 9.9, "50 eV": 13.7, "70 eV": 14.5, "100 eV": 14.2, "200 eV": 11.3, "500 eV": 6.66, "1000 eV": 4.04}, "its_peak": {"eV": 75, "Å²": 14.5}, "BEB_rate_coefficient_for_Maxwellian_electrons_m³_per_s": {"kT = 2 eV": 4.6e-16, "kT = 3 eV": 3.4e-15, "kT = 5 eV": 2e-14, "kT = 10 eV": 1e-13}, "agreement": "Its first level, at 9.39 eV, is 2% above ωB97M-V's vertical ionisation energy. Its peak is 9% above that on Hartree–Fock's levels, and its rate at kT = 3 eV is 11% above theirs."}, "in_ωB97M-V": {"dipole_moment_D": 0.0, "mean_polarisability_Å³": 9.05}, "atoms_in_ωB97X-D3(BJ)_Å": "Si 0.000 0.000 0.000; N 0.453 0.892 1.399; H 1.380 0.787 1.781; H -0.227 1.065 2.123; N 1.382 0.149 -1.013; H 1.843 1.041 -1.102; H 1.433 -0.380 -1.870; N -1.543 0.654 -0.390; H -1.687 1.651 -0.349; H -2.095 0.231 -1.119; N -0.292 -1.695 0.003; H -1.126 -2.058 0.438; H 0.481 -2.335 0.097", "run_times": ["ωB97X-D3(BJ) relaxations of a neutral species, with its vibrations, and its single points in four functionals and with spin–orbit coupling, and its ions at that structure, its Hartree–Fock orbitals and its dipole in small fields, in PySCF (13 atoms): 357 s on 4 vCPUs (Intel Xeon).", "ωB97X-D3(BJ) single points of a neutral and its cation, with the neutral's Hartree–Fock orbitals and G0W0 levels, in PySCF (13 atoms): 53 s on 4 vCPUs (AMD EPYC)."]}